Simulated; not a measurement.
{"formula": "V5Rh4Pt", "space_group": "P4/mmm", "property": "Bader charges", "method": {"name": "r²SCAN, with Bader's analysis of the density", "program": "our DFT code", "known_error": "In our tests on over 100 crystals, our DFT code's and VASP's mean charges of an element differed by 0.01 e in the median, and by about 0.3 e at most, in perchlorates, where our DFT code's match a calculation with all the electrons."}, "notes": ["A Bader charge is not an oxidation state: in a salt it's usually smaller, and in an alloy it also counts how the atoms share the space.", "Our own script averages the atoms' charges, and gives any maximum of the density on a bond between two like atoms of a non-metal or metalloid to those atoms.", "Electrons between the atoms, as in an electride, count as an atom's unless the density has a maximum there.", "The values leave out spin–orbit coupling.", "The remaining notes are on the crystal's structure and ground state.", "r²SCAN can give a metal moments that are too large, or that the real one lacks, and can choose the wrong order."], "values": {"mean_charges_e": {"V": 1.05, "Rh": -1.03, "Pt": -1.11}, "mean_basin_volumes_Å3": {"V": 9.9, "Rh": 16.9, "Pt": 18.7}}, "structure": {"cell": {"a": 2.717, "c": 18.392}, "sites": [["V", "1a", 0, 0, 0], ["V", "2g", 0, 0, 0.1973], ["V", "2g", 0, 0, 0.3946], ["Rh", "2h", 0.5, 0.5, 0.0984], ["Rh", "2h", 0.5, 0.5, 0.2951], ["Pt", "1d", 0.5, 0.5, 0.5]], "relaxed_in": "r²SCAN", "starting_structure": "a calculated one from the Alexandria database"}, "ground_state": {"method": "r²SCAN", "program": "our DFT code", "energy_above_hull_meV_per_atom": 43, "magnetic_order": "antiferromagnetic"}, "run_times": {"this_property": ["Our DFT code, r²SCAN single point with Bader charges (20 atoms, 324 k-points, spin-polarised): 93 s on 16 vCPUs (AMD EPYC)."]}}